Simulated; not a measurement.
{"formula": "WMo4Cr", "space_group": "P4/mmm", "property": "magnetic ground state among collinear orders", "method": {"name": "r²SCAN", "program": "dft", "known_error": "On metals of V to Ni other than oxides and halides in our tests, it told rightly whether a magnet has a net moment or is an antiferromagnet in 82 of 96, made strong magnets' net moments 14% too large on average, and gave moments to 13 of 22 that have no magnetic order. Its competing phases and elements may have used any of our builds. Put on one zero, their energies agreed within 0.13 meV per atom in nine of ten, but about one magnetic run in fifty ended in another state."}, "notes": ["The moments are spins alone, and a site's is that within a sphere whose radius is about 0.4 of its atom's shortest bond.", "A label such as Mo1 counts that element's sites, in the structure's order.", "The values with spin–orbit coupling rest on a further run, with no atom moved and the spins started along c. All the others leave it out.", "Moments that are too large can reverse the polarisation's sign, as they do in iron.", "r²SCAN puts the magnetic metals Cr, Fe and Co too low in energy beside many of their compounds, so one that has been made can seem unstable, most of all where that element is among its competing phases.", "In our tests r²SCAN made most magnetic metals' net moments too large, a few by over half. A weak moment can be several times too large, and even a large one may not be real."], "caution": "Some of these results are doubtful; see the notes after them.", "structure": {"cell": {"a": 3.116, "c": 9.319}, "sites": [["W", "1a", 0, 0, 0], ["Mo", "2g", 0, 0, 0.3399], ["Mo", "2h", 0.5, 0.5, 0.1712], ["Cr", "1d", 0.5, 0.5, 0.5]], "relaxed_in": "r²SCAN", "starting_structure": "a calculated one from the Alexandria database"}, "values": {"magnetic_order": "ferromagnetic", "kind_of_order_is_decided_in_this_method": true, "net_moment_μB_per_formula_unit": 0.32, "magnetisation_T": 0.041, "site_moments_μB": {"W": -0.1, "Mo1": -0.33, "Mo2": 0.15, "Cr": 0.88}, "spin_polarisation_at_fermi_level_percent": -13, "with_spin_orbit": {"sizes_of_spin_moments_μB": {"Mo": {"from": 0.15, "to": 0.32}, "Cr": 0.92}, "net_spin_moment_μB_per_formula_unit": 0.39}, "without_it_on_the_same_k_points": {"sizes_of_spin_moments_μB": {"Mo": {"from": 0.15, "to": 0.32}, "Cr": 0.92}, "net_spin_moment_μB_per_formula_unit": 0.39}, "list_of_orders": [{"order": "parallel spins", "energy_meV_per_magnetic_atom": 0}, {"order": "no moments", "energy_meV_per_magnetic_atom": 21}]}, "ground_state": {"method": "r²SCAN", "program": "dft", "energy_above_hull_meV_per_atom": 88}, "notes_on_the_results": {"notes": ["By their coarse meshes of k-points, the list's energies can be several meV off.", "The polarisation is averaged over about 0.1 eV, and is negative since it favours the minority spin.", "The opposed moments on Mo are too small to count in the order's name, and over 0.5 μB they would make it ferrimagnetic.", "No state is clearly lower than this one, of those found from 20 collinear starts. The list's distances and energies, per Cr, are from rougher runs with fewer k-points, on the structure relaxed from parallel spins. With the two compared states relaxed and with the full k-points, the best other state lies 13.6 meV per Cr higher."]}}